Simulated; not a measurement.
{"formula": "Pt3In", "space_group": "Pm-3m", "property": "lattice thermal conductivity", "of": {"temperature_K": 300}, "method": {"name": "the phonons' Boltzmann equation with three-phonon, four-phonon and isotope scattering but none by electrons, and wave-like tunnelling between branches, on forces from r²SCAN", "program": "The DFT code, phono3py 4.13 and FourPhonon 1.3, with our own scripts for the force constants", "known_error": "In our test on six metals, against the lattice's part in published calculations that have the electrons' scattering, three came within 15% and three were about 2 to 4 times too high, and four carbides and nitrides that we checked for their high values were 4 to 9 times too high."}, "notes": ["The conductivity is a mean over directions, for the perfect lattice as it is at 0 K, whether or not that survives to this temperature.", "The force constants were fitted to the forces in 72 randomly displaced supercells, without the long-range forces of Born charges, which need a gap.", "In r²SCAN the crystal has no gap, or one of under 0.1 eV. Heat that electrons carry, which is most of a good metal's, is left out, and so is their scattering of phonons. In our test, InAs, InSb and black phosphorus, whose calculated gaps are under 0.1 eV, came within 13% of their measured conductivities. Cu, TiC and θ-TaN came within 15% of the lattice's part in published calculations that have that scattering, but W was 4 times as high. Al was about 2 to 3.5 times as high as published even without it.", "The strongest bonds set the cubic forces' share, which says little of a loosely held atom.", "The carriers' medians are weighted by the heat that each mode carries, and that of the free path needn't be the product of the other two. These medians follow whichever modes still carry the heat, so more scattering can raise them.", "Branches are counted from the lowest at each wavevector.", "The phonons' mesh has 3,375 wavevectors, and a listed mode's share of the heat is that of all its equivalent wavevectors together. The modes nearest Γ also stand for the longer waves that the mesh misses, so their shares, and those of the lowest frequencies, depend on the mesh.", "Tunnelling between branches is in the conductivity, and is left out of the shares of the heat and of the medians. Tunnelling isn't calculated again for any figure in grains, with one isotope or without four-phonon scattering.", "The grains' walls are taken to scatter every phonon.", "The heat capacity and the diffusivity too are the vibrations' alone.", "The supercells' electrons are smeared by 0.2 eV, which weakens any anomaly that comes from the Fermi surface.", "Wavevectors q are in the reciprocal axes of the conventional cell.", "The values leave out spin–orbit coupling."], "caution": "The crystal's structure or ground state is in some doubt; see the notes after the results.", "values": {"conductivity_W_per_m_K": 3.9, "isotopically_pure_conductivity_W_per_m_K": 3.9, "conductivity_in_100_nm_grains_W_per_m_K": 3.0, "lattice_thermal_diffusivity_mm2_per_s": 1.6, "isochoric_heat_capacity_MJ_per_m3_K": 2.49, "heat_carriers": {"median_free_path_nm": 12, "median_speed_km_per_s": 1.7, "median_lifetime_ps": 6.8, "percent_of_heat_capacity_that_carries_half_the_heat": 2.5}, "frequency_below_which_heat_is_carried_cm-1": {"50%": 54, "90%": 120}, "percent_of_heat_by_frequency_cm-1": {"0 to 20": 7, "20 to 40": 27, "40 to 60": 21, "60 to 80": 15, "80 to 100": 10, "100 to 120": 10, "120 to 140": 7, "over 140": 3}, "percent_of_heat_by_branch": {"1": 21, "2": 18, "3": 33, "4": 3, "5": 2, "6": 5, "7 to 12": 19}, "modes_that_carry_the_most_heat": [{"branch": 3, "at": "q = (1/15, 0, 0)", "equivalent_wavevectors": 6, "frequency_cm-1": 22, "speed_km_per_s": 3.9, "lifetime_ps": 84, "percent_of_heat": 6.9}, {"branch": 3, "at": "q = (1/15, 1/15, 0)", "equivalent_wavevectors": 12, "frequency_cm-1": 32, "speed_km_per_s": 4.0, "lifetime_ps": 43, "percent_of_heat": 6.3}, {"branch": 3, "at": "q = (2/15, 1/15, 0)", "equivalent_wavevectors": 24, "frequency_cm-1": 49, "speed_km_per_s": 3.6, "lifetime_ps": 19, "percent_of_heat": 3.8}, {"branch": 3, "at": "q = (2/15, 1/15, 1/15)", "equivalent_wavevectors": 24, "frequency_cm-1": 54, "speed_km_per_s": 3.6, "lifetime_ps": 12, "percent_of_heat": 2.2}, {"branch": 3, "at": "q = (1/15, 1/15, 1/15)", "equivalent_wavevectors": 8, "frequency_cm-1": 40, "speed_km_per_s": 3.9, "lifetime_ps": 24, "percent_of_heat": 2.1}, {"branch": 3, "at": "q = (2/15, 0, 0)", "equivalent_wavevectors": 6, "frequency_cm-1": 42, "speed_km_per_s": 3.6, "lifetime_ps": 33, "percent_of_heat": 1.7}, {"branch": 1, "at": "q = (1/15, 1/15, 0)", "equivalent_wavevectors": 12, "frequency_cm-1": 13, "speed_km_per_s": 1.6, "lifetime_ps": 66, "percent_of_heat": 1.7}, {"branch": 3, "at": "q = (1/5, 1/15, 0)", "equivalent_wavevectors": 24, "frequency_cm-1": 66, "speed_km_per_s": 3.2, "lifetime_ps": 10, "percent_of_heat": 1.4}], "heat_capacity_weighted_anharmonic_linewidth_percent_of_frequency": 2.9, "cubic_forces_at_classical_thermal_displacements_percent_of_harmonic": 17, "four_phonon_percent_of_heat_carrying_phonons_scattering": 9, "tunnelling_percent_of_conductivity": 4}, "structure": {"cell": {"a": 4.014}, "sites": [["Pt", "3c", 0, 0.5, 0.5], ["In", "1a", 0, 0, 0]], "relaxed_in": "r²SCAN", "starting_structure": "a measured one from the Crystallography Open Database"}, "ground_state": {"method": "r²SCAN", "program": "dft", "energy_above_hull_meV_per_atom": 0, "magnetic_order": "none"}, "notes_on_the_results": {"notes": ["The conductivity would be 10% higher without four-phonon scattering, and 1% lower in the relaxation-time approximation.", "Our own correction for the longest sound waves, which phono3py's mesh samples poorly, gives 8% of the conductivity.", "A separate calculation of its harmonic spectrum, by frozen waves, found no imaginary mode at its own wavevectors.", "The remaining notes are on the crystal's structure and ground state.", "Learned potentials relaxed some other structures of this formula and put them higher, and DFT didn't calculate them, so one may still be lower."]}, "run_times": {"this_property": ["Drawing of randomly displaced supercells: 1 s on 4 vCPUs (AMD EPYC).", "r²SCAN single point, 74 runs: from 8 s (16 atoms, 75 k-points) to 1.8 min (32 atoms, 80 k-points) on 16 vCPUs, summing to 31 min.", "r²SCAN single point, 2 runs (16 atoms, 4×4×4 k-mesh): 29 to 32 s each on 4 vCPUs (AMD EPYC).", "phono3py and FourPhonon, phonon Boltzmann transport with three-phonon scattering and randomly sampled four-phonon processes, after a fit of force constants to given forces (4 atoms, 3,375 three-phonon q-points): 76 s on 16 vCPUs (Intel Xeon).", "Together these used 8.6 vCPU-hours."]}}